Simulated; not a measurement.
{"formula": "Rb2BaCr2O8", "space_group": "R-3m", "property": "large polarons", "method": {"name": "r²SCAN, by Fröhlich's model and Feynman's solution of it, from the band masses, the Born charges and the vibrations at Γ", "program": "dft", "known_error": "In our tests on six simple semiconductors and halides, the electrons' coupling lay within 20% of the value that follows from measurements in five (listed by Devreese, arXiv:cond-mat/0004497) and was half of it in CuCl (whose measured phonon we took from memory), and holes, edges of d or f bands and compounds of Pb, Bi or Po weren't tested."}, "notes": ["The remaining notes are on the crystal's structure and ground state.", "In a chromate or an alkali metal's vanadate, the gap in r²SCAN can be too wide, as four were by 15 to 23% in our tests."], "caution": "Some of these results are doubtful; see the notes after them.", "values": {"electron_frohlich_coupling": null, "electron_polaron_binding_meV": null, "electron_polaron_mass_m_e": null, "hole_frohlich_coupling": null, "hole_polaron_binding_meV": null, "hole_polaron_mass_m_e": null, "mean_longitudinal_polar_phonon_meV": null}, "structure": {"cell": {"a": 5.788, "c": 22.318}, "sites": [["Rb", "6c", 0, 0, 0.2007], ["Ba", "3a", 0, 0, 0], ["Cr", "6c", 0, 0, 0.4027], ["O", "6c", 0, 0, 0.3295], ["O", "18h", 0.1548, 0.8452, 0.5731]], "relaxed_in": "r²SCAN", "starting_structure": "a calculated one from the Materials Cloud three-dimensional crystals database, as copied in the data set Massive Atomic Diversity"}, "ground_state": {"method": "r²SCAN", "program": "dft", "energy_above_hull_meV_per_atom": 0, "magnetic_order": "none"}, "notes_on_the_results": {"notes": ["A vibration at Γ is too near zero to tell whether the crystal would distort. It lies at 20i cm⁻¹, and its kinetic energy is 48% Ba and 43% O. The model can't be solved with that vibration. ε∞, which doesn't depend on the vibrations, is 3.05."]}, "run_times": {"this_property": ["r²SCAN DFPT Γ-point phonons, permittivity and Born charges with their ground state (13 atoms, 49 k-points, further k-points of its own for the field's response): 21 s on 16 vCPUs (AMD EPYC).", "r²SCAN single point with band energies (13 atoms, 49 k-points, bands at 98 k-points): 8 s on 16 vCPUs (AMD EPYC).", "r²SCAN single point with band energies (13 atoms, 49 k-points, bands at 56 k-points): 14 s on 4 vCPUs (AMD EPYC).", "Together these used 8.7 vCPU-minutes."]}}